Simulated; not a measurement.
{"formula": "Tl2CrF5", "space_group": "P4/mmm", "property": "effective masses", "method": {"name": "r²SCAN+U without spin–orbit coupling or phonons, as the bare bands' conductivity masses, averaged over each edge's carriers at 300 K", "program": "The DFT code and BoltzTraP2 26.3.1", "known_error": "We have no test on magnets, whose masses depend strongly on the functional and the U."}, "notes": ["A carrier's mass is the harmonic mean over directions.", "The distance to the next band is the least at one k-point, among the states within 0.1 eV of the edge.", "Spin–orbit coupling on its heavy atoms can change the masses markedly.", "The moments are held in their order, which a real crystal may have lost at 300 K. Another order, even of nearly the same energy, can halve or double a heavy mass.", "These masses can depend strongly on the U, and with the same U two codes differed by a quarter in one of our tests. Real carriers in such a crystal may hop as small polarons, which are left out.", "The remaining notes are on the crystal's structure and ground state.", "In our tests on five chlorides and bromides, the gap in r²SCAN with a U was up to 1.5 eV too narrow. We have tested no fluoride, whose gap may be several eV too narrow.", "With spin–orbit coupling a gap in r²SCAN+U is usually too narrow, so it needn't be nearer the real one than the gap without.", "r²SCAN+U can choose the wrong magnetic order, or give one to a crystal that really has none."], "structure": {"cell": {"a": 6.234, "c": 3.867}, "sites": [["Tl", "2e", 0, 0.5, 0.5], ["Cr", "1a", 0, 0, 0], ["F", "1b", 0, 0, 0.5], ["F", "4j", 0.2155, 0.2155, 0]], "relaxed_in": "r²SCAN+U (U = 1 eV on Cr)", "starting_structure": "a calculated one from the Alexandria database"}, "values": {"electron_mass_mₑ": 1.4, "electron_masses_by_direction_mₑ": {"in the ab plane": 5.1, "along c": 0.57}, "electron_density_of_states_mass_mₑ": 3.0, "effective_density_of_conduction_states_at_300_K_per_cm3": 1.3e+20, "distance_to_the_next_conduction_band_of_its_spin_eV": 0.0, "hole_mass_mₑ": 2.9, "hole_masses_by_direction_mₑ": {"in the ab plane": 2.6, "along c": 3.8}, "hole_density_of_states_mass_mₑ": 2.5, "effective_density_of_valence_states_at_300_K_per_cm3": 1e+20, "distance_to_the_next_valence_band_of_its_spin_eV": 0.34}, "ground_state": {"method": "r²SCAN+U", "program": "dft", "energy_above_hull_meV_per_atom": 14, "magnetic_order": "antiferromagnetic"}, "notes_on_the_results": {"notes": ["The magnetic cell is twice as large as the crystal's primitive cell. That folds the bands, so the next band can be the same one, brought from another wavevector."]}, "run_times": {"this_property": ["r²SCAN+U single point with band energies, 6 runs (16 atoms, 5×5×5 k-mesh, spin-polarised): from 8 s (bands at 27 k-points) to 50 s (bands at 320 k-points) on 16 vCPUs (Intel Xeon), summing to 3.1 min.", "BoltzTraP2, band interpolation and Boltzmann transport (16 atoms, 10 bands, 435 irreducible k-points): 16 s on 4 vCPUs (AMD EPYC).", "Together these used 50 vCPU-minutes."]}}